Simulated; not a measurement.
{"formula": "Rb3CePm2Se6", "space_group": "C2/m", "property": "orbital make-up of the electronic states", "method": {"name": "r²SCAN+rVV10, with Löwdin's projections of the states", "program": "our DFT code", "known_error": "In our tests on 61 crystals, our DFT code and VASP agreed within 0.05 eV on a centre and 1 point on a share nine times in ten, but another choice of orbitals often changes a share by 10 to 60% of itself, and typically moves a centre by 0.1 eV, or by 0.3 for an early metal's d and 0.7 for a metal's p."}, "notes": ["Our DFT code projects the states on free atoms' orbitals, made orthogonal by Löwdin's method, and our own script averages over energy, so counts and shares are approximate.", "A shell's centre is the mean energy of the middle 80% of its filled states, over all its element's atoms, and its marks are the means around their 10% and 90% points. Its count includes its share of the bonds, so a formally empty shell has one too.", "Energies are from the valence-band top, and states are counted down to −12 eV, or −17 for Rb 4p, Ce 5d, Pm 5d and Se 4p. A shell may have gaps between its marks, so its centre is a mean and needn't be a level. Weight in a distant band can pull a mark far out, and the centre too.", "The shares of the highest filled and the lowest empty state are means over any states that are degenerate with them. Those within 0.3 eV can differ, since a flatter band nearby can outweigh that state.", "The rest of the states lies in shells that aren't named, such as most elements' outer s, or in no orbital, as between the atoms. Most metals' empty p shells aren't projected on, so their neighbours' counts and shares take in part of that weight.", "The d shells of Ce and Pm are wide enough to take in part of the neighbours' states, so their weight in the filled states can be too high.", "These states are calculated without spin–orbit coupling, which would split Ce 4f, Rb 4p and Se 4p.", "The remaining notes are on the crystal's structure and ground state.", "Pm is calculated as trivalent, with its 4f electrons held in the core, so their moment and levels are left out. Its PAW file is pslibrary's, regenerated with an added f projector that was set by agreement with VASP.", "r²SCAN leaves the 4f electron of trivalent Ce at the Fermi level, which can make an insulator a metal. A partly filled 4f shell has several states in r²SCAN, and a calculation can end in one that is up to 0.1 eV per atom above the lowest.", "r²SCAN+rVV10 can choose the wrong magnetic order, or give one to a crystal that really has none."], "caution": "The crystal's structure or ground state is in some doubt; see the notes after the results.", "values": {"filled_shells": {"Rb 4p": {"electrons_per_atom": 6.0, "centre_eV": -11.68, "lower_mark_eV": -12.1, "upper_mark_eV": -11.5}, "Ce 5d": {"electrons_per_atom": 1.7, "centre_eV": null, "lower_mark_eV": null, "upper_mark_eV": -2.4}, "Ce 4f": {"electrons_per_atom": 1.2, "centre_eV": -0.21, "lower_mark_eV": -2.1, "upper_mark_eV": 0.0}, "Pm 5d": {"electrons_per_atom": 1.8, "centre_eV": null, "lower_mark_eV": null, "upper_mark_eV": -2.4}, "Se 4p": {"electrons_per_atom": 4.9, "centre_eV": -2.68, "lower_mark_eV": -3.6, "upper_mark_eV": -1.9}}, "shares_within_0.3_eV_of_the_valence_band_top_percent": {"Ce 4f": 99}, "shares_within_0.3_eV_of_the_conduction_band_bottom_percent": {"Ce 4f": 74, "Pm 5d": 14, "Ce 5d": 4, "Se 4p": 3, "the rest": 5}, "shares_of_the_highest_filled_state_percent": {"Ce 4f": 100}, "shares_of_the_lowest_empty_state_percent": {"Pm 5d": 51, "Ce 5d": 24, "Se 4p": 7, "the rest": 18}, "other_spins_edge_below_the_valence_band_top_eV": 1.43, "other_spins_edge_above_the_conduction_band_bottom_eV": 0.05, "top_and_bottom_have_opposite_spins": false}, "structure": {"cell": {"a": 7.509, "b": 13.005, "c": 8.286, "beta": 107.58}, "sites": [["Rb", "2a", 0, 0, 0], ["Rb", "4g", 0, 0.3339, 0], ["Ce", "2d", 0, 0.5, 0.5], ["Pm", "4h", 0, 0.1667, 0.5], ["Se", "4i", 0.231, 0, 0.7024], ["Se", "8j", 0.2358, 0.3318, 0.7026]], "relaxed_in": "r²SCAN+rVV10", "starting_structure": "a calculated one from the Alexandria database"}, "ground_state": {"method": "r²SCAN+rVV10", "program": "our DFT code", "energy_above_hull_meV_per_atom": 0, "magnetic_order_without_the_4f_moments_of_Pm": "ferromagnetic", "kind_of_order_is_decided_in_this_method": false}, "notes_on_the_results": {"notes": ["Part of Ce 5d lies far down, among the s bands, which pull its lower mark down to −11.8 eV, and can pull its centre too, which comes out at −3.79 eV, so neither is given as a value.", "Part of Pm 5d lies far down, among the s bands, which pull its lower mark down to −11.0 eV, and can pull its centre too, which comes out at −3.62 eV, so neither is given as a value.", "The highest energy at which Rb 4p holds most of the states is −11.27 eV, and the next band begins 7.10 eV above that.", "The remaining notes are on the crystal's structure and ground state.", "The magnetic order is undecided, since the lowest states are too close to rank with confidence. The spins lie 7.5 Å or more apart and hardly couple, so they would be paramagnetic at all but the lowest temperatures.", "Beside the open 4f shell of trivalent Ce, the gap in r²SCAN+rVV10 usually opens at the 4f levels, and one of this size was typically a third of HSE06's in our tests."]}, "run_times": {"this_property": ["Our DFT code, r²SCAN+rVV10 single point with density of states (12 atoms, 100 k-points, 567-point k-mesh for the density of states, spin-polarised): 2.9 min on 16 vCPUs (Intel Xeon)."]}}